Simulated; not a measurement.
{"formula": "C13H8CuN7S", "space_group": "P2_1/m", "property": "spin–orbit splittings at the band edges", "method": {"name": "r²SCAN with spin–orbit coupling", "program": "dft", "known_error": "In our tests on 11 semiconductors with no atom heavier than tellurium, r²SCAN's split-off energies were typically 5% under the measured ones (in Carrier and Wei, arXiv:cond-mat/0403409), while its gaps are usually too narrow, and its spin splittings have had only one test against measurement (Sakano et al., arXiv:1205.3005)."}, "notes": ["The bands, and so the gap, were made self-consistent with spin–orbit coupling, with no atom moved.", "The crystal has an inversion, which with time reversal keeps every level twofold, so no band's spins are split.", "Coordinates of k are in the reciprocal axes of the conventional cell.", "The remaining notes are on the crystal's structure and ground state.", "r²SCAN+rVV10 puts Cu's and Ag's filled d levels too high, so such a compound's gap is typically 0.6 to 1.1 eV too narrow, and can close."], "values": {"r²SCAN_gap_without_the_coupling_eV": 0.46, "r²SCAN_gap_with_the_coupling_eV": 0.46, "valence_top_at": "zone-boundary point k = (0.5, 0, −0.5)", "conduction_bottom_at": "zone-boundary point k = (0, 0, 0.5)", "valence_spin_splitting_meV": 0, "valence_spin_splitting_coefficient_α_eV_Å": 0, "conduction_spin_splitting_meV": 0, "conduction_spin_splitting_coefficient_α_eV_Å": 0}, "structure": {"cell": {"a": 5.85, "b": 17.302, "c": 6.442, "beta": 105.61}, "sites": [["Cu", "2e", 0.0247, 0.25, 0.4538], ["C", "2e", 0.5755, 0.25, 0.6147], ["C", "4f", 0.0094, 0.038, 0.6731], ["C", "4f", 0.0179, 0.0801, 0.8719], ["C", "4f", 0.1751, 0.6512, 0.906], ["C", "4f", 0.189, 0.6111, 0.094], ["C", "4f", 0.2269, 0.1298, 0.2184], ["C", "4f", 0.2293, 0.0887, 0.0347], ["N", "2e", 0.7376, 0.25, 0.5397], ["N", "4f", 0.029, 0.1622, 0.2479], ["N", "4f", 0.2008, 0.534, 0.4771], ["N", "4f", 0.2107, 0.0047, 0.6534], ["H", "4f", 0.3324, 0.6767, 0.8758], ["H", "4f", 0.3579, 0.6039, 0.2126], ["H", "4f", 0.3879, 0.1372, 0.348], ["H", "4f", 0.3928, 0.0631, 0.02], ["S", "2e", 0.3566, 0.25, 0.7287]], "relaxed_in": "r²SCAN+rVV10", "starting_structure": "a measured one from the Crystallography Open Database"}, "ground_state": {"method": "r²SCAN+rVV10", "program": "dft", "energy_above_hull_meV_per_atom": 315, "magnetic_order": "none"}, "notes_on_the_results": {"notes": ["Without the coupling, neither edge is a threefold level that lies clear of the other bands, so no split-off energy is given.", "The remaining notes are on the crystal's structure and ground state.", "Its volume ends 7% smaller and its cell's b ends 7% shorter than in the measured structure from which it began. The calculation leaves out thermal and zero-point expansion."]}, "run_times": {"this_property": ["r²SCAN single point, 2 runs (60 atoms): 12 s (16 k-points) and 23 s (80 k-points) on 16 vCPUs (AMD EPYC).", "r²SCAN single point with band energies, 2 runs (60 atoms, 40 k-points): 33 s (bands at 36 k-points) and 60 s (bands at 109 k-points) on 16 vCPUs (AMD EPYC).", "r²SCAN+SOC single point with band energies (60 atoms, 24 k-points, with a search for the band edges over many further k-points): 41 s on 16 vCPUs (AMD EPYC).", "Together these used 45 vCPU-minutes."]}}